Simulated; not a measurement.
{"formula": "C38H34Br2P2Pd", "space_group": "P-1", "property": "effective masses", "method": {"name": "r²SCAN+rVV10 without spin–orbit coupling or phonons, as the bare bands' conductivity masses, averaged over each edge's carriers at 300 K", "program": "The DFT code and BoltzTraP2 26.3.1"}, "notes": ["A carrier's mass is the harmonic mean over directions.", "The distance to the next band is the least at one k-point, among the states within 0.1 eV of the edge.", "A density-of-states mass gives the effective density of states at 300 K, and can lie under the conductivity mass where a band isn't parabolic.", "Values are capped at 50 mₑ. A heavier mass is only rough, and the interpolation's noise can make it far too light.", "Coordinates of k are in the reciprocal axes of the conventional cell.", "The remaining notes are on the crystal's structure and ground state.", "In a crystal of molecules, the gap in r²SCAN+rVV10 was typically 35 to 45% narrower than by G₀W₀ in our tests."], "caution": "Some of these results are doubtful; see the notes after them.", "structure": {"cell": {"a": 9.877, "b": 9.891, "c": 10.226, "alpha": 70.89, "beta": 68.36, "gamma": 60.48}, "sites": [["Pd", "1a", 0, 0, 0], ["C", "2i", -0.0048, 0.3095, 0.417], ["C", "2i", 0.0109, 0.1096, 0.6324], ["C", "2i", 0.055, 0.8035, 0.4834], ["C", "2i", 0.078, 0.597, 0.7074], ["C", "2i", 0.1146, 0.3315, 0.4374], ["C", "2i", 0.1317, 0.1315, 0.651], ["C", "2i", 0.1829, 0.2433, 0.5527], ["C", "2i", 0.3041, 0.1866, 0.8913], ["C", "2i", 0.356, 0.0704, 0.8124], ["C", "2i", 0.3535, 0.8198, 0.7392], ["C", "2i", 0.3745, 0.8006, 0.603], ["C", "2i", 0.3718, 0.9577, 0.2438], ["C", "2i", 0.413, 0.2315, 0.9004], ["C", "2i", 0.4247, 0.4653, 0.354], ["C", "2i", 0.4243, 0.8417, 0.1657], ["C", "2i", 0.4457, 0.6946, 0.8284], ["C", "2i", 0.4443, 0.4468, 0.2179], ["C", "2i", 0.485, 0.6586, 0.5564], ["C", "2i", 0.4806, 1.0003, 0.2563], ["P", "2i", 0.2163, 0.0059, 0.8013], ["H", "2i", 0.0459, 0.4978, 0.7612], ["H", "2i", 0.0306, 0.9766, 0.2906], ["H", "2i", 0.0381, 0.6704, 0.7863], ["H", "2i", 0.1479, 0.8222, 0.4972], ["H", "2i", 0.1538, 0.4199, 0.3627], ["H", "2i", 0.2091, 0.5516, 0.6737], ["H", "2i", 0.1784, 0.2419, 0.9459], ["H", "2i", 0.2756, 0.2627, 0.5659], ["H", "2i", 0.2452, 1.0173, 0.2953], ["H", "2i", 0.3076, 0.898, 0.5314], ["H", "2i", 0.3364, 0.5755, 0.3902], ["H", "2i", 0.3696, 0.3232, 0.9608], ["H", "2i", 0.3384, 0.8096, 0.156], ["H", "2i", 0.3706, 0.5418, 0.1493], ["H", "2i", 0.4326, 0.7094, 0.9334], ["H", "2i", 0.4365, 0.0901, 0.3186], ["H", "2i", 0.5024, 0.6472, 0.4488], ["Br", "2i", 0.1056, 0.7117, 0.045]], "relaxed_in": "r²SCAN+rVV10", "starting_structure": "a measured one from the Crystallography Open Database"}, "values": {"electron_mass_mₑ": 15, "electron_masses_by_direction_mₑ": {"at 10° from [10−1]": 7.0, "at 8° from [101]": 22, "at 3° from the normal to the ac plane": "over 50"}, "electron_density_of_states_mass_mₑ": 7.4, "effective_density_of_conduction_states_at_300_K_per_cm3": 5e+20, "conduction_bottom_at": "Γ", "distance_to_the_next_conduction_band_eV": 0.83, "hole_mass_mₑ": 42, "hole_masses_by_direction_mₑ": {"at 25° from [1−1−1]": 31, "at 19° from [1−11]": 34, "at 10° from [11−1]": "over 50"}, "hole_density_of_states_mass_mₑ": 11, "effective_density_of_valence_states_at_300_K_per_cm3": 8.7e+20, "valence_top_at": "zone-boundary point k = (0, 0.5, 0)", "distance_to_the_next_valence_band_eV": 0.05}, "ground_state": {"method": "r²SCAN+rVV10", "program": "dft", "energy_above_hull_meV_per_atom": 151, "magnetic_order": "none"}, "notes_on_the_results": {"notes": ["Electrons, whose edge lies at Γ: 6.99 mₑ at 10° from [10−1], 22.2 at 8° from [101] and 77 at 3° from the normal to the ac plane, with a harmonic mean of 14.9. Their density-of-states mass, with all bands and valleys, is 7.39 mₑ. At the edge's own wavevector, the next band lies 1.14 eV higher. Among the states within 0.1 eV of the edge, that vertical distance falls to about 0.83 eV.", "Holes, whose edge lies at the zone-boundary point k = (0, 0.5, 0): 31.0 mₑ at 25° from [1−1−1], 33.7 at 19° from [1−11] and 100 at 10° from [11−1], with a harmonic mean of 41.8. Their density-of-states mass, with all bands and valleys, is 10.6 mₑ. At the edge's own wavevector, the next band lies 0.11 eV lower. Among the states within 0.1 eV of the edge, that vertical distance falls to about 0.05 eV.", "HSE06 puts the valence top at zone-boundary point k = (0.5, 0, 0), so the holes' masses may differ from these."], "on_the_method": {"known_error": "We have no test on crystals of molecules or on bands as narrow as its electrons' and holes', whose masses depend strongly on the functional, and whose real carriers often hop as small polarons."}}, "run_times": {"this_property": ["r²SCAN+rVV10 single point with band energies, 4 runs (77 atoms, 18 k-points): from 42 s (bands at 42 k-points) to 3.6 min (bands at 320 k-points) on 16 vCPUs (Intel Xeon), summing to 9.0 min.", "BoltzTraP2, band interpolation and Boltzmann transport (77 atoms, 6 bands, 168 irreducible k-points): 5 s on 4 vCPUs (Intel Xeon).", "Together these used 2.4 vCPU-hours."]}}